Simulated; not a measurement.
{"formula": "Ba2N2F", "space_group": "C2/c", "property": "phonon spectrum", "method": {"name": "harmonic phonons by finite displacements in r²SCAN", "program": "The DFT code for the forces and phonopy 4.13 for the interpolation, with our own scripts for the force constants and sums", "known_error": "In our tests on crystals that r²SCAN makes metals without moments, the entropy at 298 K was typically 2% from the measured one and at worst 13% too low (13 crystals), the highest optical frequency at Γ, without any longitudinal shift, typically 4% and at worst 14% (14), and the zone's boundary wasn't tested."}, "notes": ["The force constants are from frozen waves at 6 distinct wavevectors, on a superlattice that is at least 8 Å across.", "The electrons are smeared by 0.15 eV, which weakens any anomaly that comes from the Fermi surface.", "On a superlattice under 10 Å across the displacements may be off by 5% or more, since it has few of the long waves on which they rest.", "The sums over the modes are given whether or not the crystal survives to each temperature, and leave out anharmonicity, thermal expansion and the electrons' part.", "The k-points can move a metal's low modes far: in our tests a denser mesh raised one by half in one metal, and made a large imaginary one real in another.", "An instability that the Fermi surface causes between the calculated wavevectors could be missed, as could a weak one to a uniform strain.", "The Debye temperature is that of a Debye spectrum with the same mean frequency, and can lie far from the usual one, which rests on the sound waves.", "The dispersion's lines are in the reciprocal axes of the conventional cell, and run from Γ up to the wave that doubles the primitive cell. A point with * is interpolated, which is least sure for the lowest branches, and can make a real mode imaginary. On a superlattice under 10 Å across, a low mode with * can be off by half or more, as one was in our test of HfVGe.", "Wavevectors q are in the reciprocal axes of the conventional cell."], "structure": {"cell": {"a": 13.893, "b": 4.199, "c": 7.015, "beta": 104.2}, "sites": [["Ba", "8f", 0.1284, 0.2062, 0.1427], ["N", "8f", 0.2222, 0.3559, 0.5251], ["F", "4e", 0, 0.7467, 0.25]], "relaxed_in": "r²SCAN", "starting_structure": "a calculated one from the Alexandria database"}, "values": {"has_imaginary_modes": false, "highest_frequency_cm-1": 1313, "optical_frequencies_at_gamma_cm-1": [66, 67, 80, 100, 100, 105, 111, 124, 135, 145, 150, 157, 167, 177, 180, 219, 221, 315, 316, 324, 388, 402, 406, 458, 461, 1209, 1313], "frequencies_at_zone_boundary_cm-1": {"q = (1, 0, 0)": [31, 37, 59, 61, 69, 89, 91, 94, 103, 116, 117, 118, 139, 150, 150, 153, 177, 185, 220, 224, 316, 319, 323, 388, 409, 421, 457, 461, 1209, 1291], "q = (0, 0, 1/2)": [46, 46, 51, 51, 75, 75, 87, 87, 104, 104, 127, 127, 142, 142, 156, 156, 178, 178, 224, 224, 325, 325, 363, 363, 400, 400, 462, 462, 1249, 1249], "q = (1, 0, 1/2)": [46, 46, 58, 58, 79, 79, 82, 82, 111, 111, 116, 116, 143, 143, 152, 152, 177, 177, 229, 229, 321, 321, 363, 363, 409, 409, 462, 462, 1244, 1244], "q = (1/2, 1/2, 0)": [64, 66, 74, 74, 85, 88, 101, 101, 106, 116, 125, 133, 145, 150, 153, 155, 177, 180, 223, 227, 319, 319, 380, 382, 384, 384, 467, 468, 1174, 1175], "q = (1/2, 1/2, 1/2)": [66, 68, 70, 73, 75, 85, 102, 103, 107, 120, 122, 138, 146, 147, 155, 164, 177, 184, 218, 220, 308, 311, 382, 382, 390, 392, 463, 463, 1178, 1179]}, "dispersion_cm-1": {"(ζ, 0, 0)": {"ζ = 0": [0, 0, 0, 66, 67, 80, 99, 100, 105, 111, 124, 135, 145, 151, 157, 167, 177, 180, 219, 221, 315, 316, 324, 388, 402, 406, 458, 461, 1209, 1313], "ζ = 1/2*": [22, 25, 39, 65, 67, 84, 96, 96, 105, 115, 120, 132, 143, 148, 150, 160, 178, 182, 219, 222, 316, 317, 324, 388, 407, 411, 457, 461, 1209, 1302], "ζ = 1": [31, 37, 59, 61, 69, 89, 91, 94, 103, 116, 117, 118, 139, 150, 150, 153, 177, 185, 220, 224, 316, 319, 323, 388, 409, 421, 457, 461, 1209, 1291]}, "(0, ζ, 0)": {"ζ = 0": [0, 0, 0, 66, 67, 80, 99, 100, 105, 111, 124, 135, 145, 151, 157, 167, 177, 180, 219, 221, 315, 316, 324, 388, 402, 406, 458, 461, 1209, 1313], "ζ = 1/2*": [62, 68, 73, 78, 80, 90, 101, 105, 107, 112, 124, 134, 145, 152, 153, 153, 176, 180, 223, 227, 319, 320, 375, 382, 382, 391, 467, 468, 1173, 1176], "ζ = 1": [31, 37, 59, 61, 69, 89, 91, 94, 103, 116, 117, 118, 139, 150, 150, 153, 177, 185, 220, 224, 316, 319, 323, 388, 409, 421, 457, 461, 1209, 1291]}, "(0, 0, ζ)": {"ζ = 0": [0, 0, 0, 66, 67, 80, 99, 100, 105, 111, 124, 135, 145, 151, 157, 167, 177, 180, 219, 221, 315, 316, 324, 388, 402, 406, 458, 461, 1209, 1313], "ζ = 1/4*": [24, 25, 48, 64, 68, 74, 86, 103, 103, 107, 126, 133, 144, 145, 156, 162, 178, 178, 222, 223, 318, 322, 339, 381, 400, 404, 460, 462, 1218, 1292], "ζ = 1/2": [46, 46, 51, 51, 75, 75, 87, 87, 104, 104, 127, 127, 142, 142, 156, 156, 178, 178, 224, 224, 325, 325, 363, 363, 400, 400, 462, 462, 1249, 1249]}}, "density_of_states": {"bin_width_cm-1": 100, "percent_of_modes": [24, 36, 7, 15, 11, 0, 0, 0, 0, 0, 0, 3, 4, 0]}, "mean_frequency_cm-1": 266, "mean_frequency_by_element_cm-1": {"Ba": 98, "N": 488, "F": 157}, "debye_temperature_of_the_mean_frequency_K": 510, "widest_gap_cm-1": 699, "branch_groups": [{"branches": 16, "range_cm-1": [0, 167], "kinetic_energy_percent": {"Ba": 72, "F": 25}}, {"branches": 2, "range_cm-1": [174, 185], "kinetic_energy_percent": {"F": 94}}, {"branches": 2, "range_cm-1": [217, 230], "kinetic_energy_percent": {"N": 91}}, {"branches": 6, "range_cm-1": [306, 421], "kinetic_energy_percent": {"N": 95}}, {"branches": 2, "range_cm-1": [457, 468], "kinetic_energy_percent": {"N": 99}}, {"branches": 2, "range_cm-1": [1167, 1313], "kinetic_energy_percent": {"N": 100}}], "zero_point_energy_meV_per_atom": 49.5, "vibrational_free_energy_meV_per_atom": {"50 K": 49, "100 K": 45, "200 K": 27, "298 K": -1, "600 K": -124, "1000 K": -344}, "vibrational_entropy_J_per_K_mol_atoms": {"50 K": 4.1, "100 K": 11.3, "200 K": 22.7, "298 K": 30.8, "600 K": 46.5, "1000 K": 58.8}, "isochoric_heat_capacity_J_per_K_mol_atoms": {"50 K": 7.3, "100 K": 13.6, "200 K": 19.1, "298 K": 21.2, "600 K": 23.5, "1000 K": 24.4}, "isochoric_specific_heat_at_298_K_J_per_g_K": 0.33, "mean_on_site_force_constant_N_per_m": {"Ba": 102, "N": 290, "F": 29}, "rms_displacement_along_one_axis_at_298_K_Å": {"Ba": 0.105, "N": 0.107, "F": 0.145}, "rms_displacement_along_one_axis_at_0_K_Å": {"Ba": 0.039, "N": 0.061, "F": 0.078}, "rms_displacement_by_axis_at_298_K_Å": {"Ba": {"a": 0.106, "b": 0.11, "c": 0.102}, "N": {"a": 0.113, "b": 0.107, "c": 0.102}, "F": {"a": 0.136, "b": 0.159, "c": 0.145}}}, "ground_state": {"method": "r²SCAN", "program": "dft", "energy_above_hull_meV_per_atom": 15, "magnetic_order": "none"}, "notes_on_the_results": {"notes": ["The zone's boundary is listed only where a wave doubles the cell. The softest mode there has 91% of its kinetic energy on Ba, and moves the atoms mostly along b."]}, "run_times": {"this_property": ["r²SCAN single point (10 atoms, 288 k-points): 29 s on 4 vCPUs (AMD EPYC).", "r²SCAN single point, 70 runs: from 9 s (10 atoms, 288 k-points) to 42 s (20 atoms, 144 k-points) on 16 vCPUs, summing to 29 min.", "phonopy, phonon spectrum and thermal properties from given force constants (10 atoms): 1 s on 4 vCPUs (AMD EPYC).", "phonopy, phonon density of states from given force constants (10 atoms): 1 s on 4 vCPUs (AMD EPYC).", "phonopy, phonon dispersion from given force constants (10 atoms): 1 s on 4 vCPUs (AMD EPYC).", "Together these used 7.6 vCPU-hours."]}}